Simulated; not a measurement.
{"formula": "LaY3Sc4O12", "space_group": "Pm", "property": "spontaneous polarisation and its reversal", "method": {"name": "r²SCAN, by the Berry phase along a path from a relaxed non-polar structure, at 0 K", "program": "The DFT code, with our own scripts for that structure, the path, the branch and the barrier", "known_error": "In our tests on 22 ferroelectric phases, the polarisation at 0 K was typically 28% from the one measured at finite temperature and usually too high, by half or more in all five with barriers under 5 meV per atom. At worst it was 6.6 times the measured one in SrBi₂Ta₂O₉ and 3.5 times in Sn₂P₂S₆, or 1.9 and 2.3 times other published values, which we took up only after seeing those misses. No measurement tests the barrier or the field."}, "notes": ["The polarisation by this route is the change from the reference, a non-polar structure halfway to the reversed crystal, on the one branch that the Berry phase follows over 7 points of a path from there to the crystal, which are interpolated and not relaxed. It is the charge that this route carries, and one that moves other atoms, or turns whole molecules, can give another size or the opposite sign.", "The components add as vectors along the cell's oblique axes, and so aren't projections.", "The reference was relaxed with its symmetry held, and is given with its own axes, origin and order of sites.", "The reference is the top of the path. Another route could be easier.", "The ideal field comes from the path's steepest slope of the energy against the polarisation, with the whole crystal turning over at once. Real crystals switch at far lower fields, by moving the walls between domains, if they don't break down first.", "References were sought only in the crystal's primitive cell. An antipolar order that needs a larger cell wasn't tried, and could lie far lower, even below the crystal.", "Beside a near reference, a far one is taken for the top of the polar well only where a firm path with a low barrier leads to it.", "The remaining notes are on the crystal's structure and ground state.", "The gap in r²SCAN is typically 20 to 30% too narrow, by our tests."], "caution": "Some of these results are doubtful; see the notes after them.", "structure": {"cell": {"a": 5.485, "b": 7.959, "c": 5.741, "beta": 90.03}, "sites": [["La", "1a", -0.0026, 0, -0.0031], ["Y", "1a", 0.4645, 0, 0.5071], ["Y", "1b", 0.5029, 0.5, 0.3874], ["Y", "1b", 0.9655, 0.5, 0.8802], ["Sc", "2c", 0.4833, 0.255, 0.9462], ["Sc", "2c", 0.9872, 0.2538, 0.4437], ["O", "1a", 0.5825, 0, 0.8931], ["O", "1a", 0.8588, 0, 0.4116], ["O", "1b", 0.115, 0.5, 0.5], ["O", "1b", 0.3539, 0.5, 0.0059], ["O", "2c", 0.1847, 0.1944, 0.7431], ["O", "2c", 0.3008, 0.1888, 0.2579], ["O", "2c", 0.6844, 0.3206, 0.645], ["O", "2c", 0.7941, 0.3178, 0.139]], "relaxed_in": "r²SCAN", "starting_structure": "a calculated one from the Materials Project"}, "values": {"spontaneous_polarisation_μC_per_cm2": null, "switching_barrier_upper_bound_meV_per_atom": 182, "polar_well_depth_upper_bound_meV_per_atom": 182, "ideal_switching_field_upper_bound_MV_per_cm": 813, "polarisation_by_this_route_μC_per_cm2": 4.5, "its_components_along_the_axes_μC_per_cm2": {"a": -2.1, "c": -3.9}, "quanta_between_branches_μC_per_cm2": {"a": 35.1, "c": 36.7}, "shifts_along_the_polarisation_Å": {"La": -0.27, "Y1": -0.24, "Y2": 0.27, "Y3": 0.4, "Sc1": 0.02, "Sc2": 0.02, "O1": 0.03, "O2": 0.52, "O3": -0.59, "O4": 0.05, "O5": 0.11, "O6": 0.17, "O7": -0.23, "O8": -0.05}, "reference_band_gap_eV": 3.23, "reference_energy_above_the_crystal_meV_per_atom": 182, "reference_structure": {"space_group": "Cmmm", "cell": {"a": 7.897, "b": 7.93, "c": 8.023}, "sites": [["La", "2a", 0, 0, 0], ["Y", "2b", 0.5, 0, 0], ["Y", "2c", 0.5, 0, 0.5], ["Y", "2d", 0, 0, 0.5], ["Sc", "8m", 0.25, 0.25, 0.2522], ["O", "4e", 0.25, 0.25, 0], ["O", "4f", 0.25, 0.25, 0.5], ["O", "8n", 0, 0.1698, 0.2617], ["O", "8o", 0.3331, 0, 0.2473]]}}, "ground_state": {"method": "r²SCAN", "program": "dft", "energy_above_hull_meV_per_atom": 20, "magnetic_order": "none"}, "notes_on_the_results": {"notes": ["The polarisation is given as this route's and not as the crystal's, since the route carries so little charge for its barrier that a field is unlikely to drive it.", "The shifts of the crystal's sites run from the reference to the crystal, and are measured from the mean of the O atoms. The largest shift in any direction is 0.80 Å, of O.", "The path has a gap at every point that was calculated.", "The search went on to far references, which take a large shear, or a shift of over 1.2 Å for some atom or 0.56 Å as a root mean square. Their paths' values are printed only for comparison, since a real crystal may well not switch by so long a route.", "A far one, in space group P-1, lies 179 meV per atom above the crystal. Its unrelaxed path's barrier is 246 meV per atom, and it carries 69.5 μC/cm².", "A far one, in space group P-1, lies 209 meV per atom above the crystal. Its unrelaxed path's barrier is 269 meV per atom, and it carries 77.4 μC/cm²."]}, "run_times": {"this_property": ["r²SCAN relaxation, 5 runs (20 atoms, 36 k-points): from 7 s (2 steps) to 22 s (10 steps) on 16 vCPUs (AMD EPYC), summing to 68 s.", "r²SCAN single point (20 atoms, 150 k-points): 27 s on 4 vCPUs (AMD EPYC).", "r²SCAN single point, 2 runs (20 atoms, 144 k-points): 15 to 18 s each on 16 vCPUs (AMD EPYC).", "r²SCAN single point with band energies, 5 runs (20 atoms): from 7 s (36 k-points, bands at 15 k-points) to 18 s (36 k-points, bands at 145 k-points) on 16 vCPUs (AMD EPYC), summing to 57 s.", "r²SCAN single point with band energies (20 atoms, 32 k-points, bands at 4 k-points): 12 s on 4 vCPUs (AMD EPYC).", "r²SCAN single point with Berry-phase polarisation, 7 runs (20 atoms, 100 k-points): 20 to 39 s each on 4 vCPUs (AMD EPYC), summing to 4.0 min.", "r²SCAN single point with Berry-phase polarisation, 20 runs (20 atoms, 100 k-points): 14 to 20 s each on 16 vCPUs (AMD EPYC), summing to 5.7 min.", "The learned potential PET-OMat, screening of polarisation-switching paths (20 atoms, 2 paths): 13 s on 4 vCPUs (Intel Xeon).", "Together these used 2.6 vCPU-hours."]}}